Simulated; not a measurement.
{"formula": "NaIn2PuBr6", "space_group": "R3", "property": "relaxed structure and formation energy", "method": {"name": "r²SCAN+rVV10", "program": "dft", "known_error": "On compounds of Pa to Cm in our tests, with or without rVV10, it missed over 50 measured formation enthalpies by 0.07 to 0.08 eV per atom and 147 volumes by 2.2% on average."}, "notes": ["A learned potential took the relaxation's first steps, and DFT finished it. No distortion of lower symmetry was looked for, except any that an order of spins or orbitals brings, so the crystal may be unstable against one.", "The values with spin–orbit coupling rest on a further run, with no atom moved and the spins started along c. All the others leave it out. With Pa to Cm we haven't tested the coupling's effect on the formation energy against measurement, and it can differ much between functionals and between programs.", "The hull is built from a list of measured and predicted phases of these elements, in the same method. Most of those were relaxed by a learned potential and then loosely by DFT, which in a few left the potential's cell as it was.", "In our tests the cohesive energies of Th to Cm missed by up to 1 eV per atom.", "The density takes Pu's mass number as 244.", "A label such as In1 counts that element's sites, in the structure's order.", "The formation energy is relative to bcc Na, fcc In, distorted δ-Pu (not its usual form, antiferromagnetic in r²SCAN+rVV10, unlike the real metal) and solid Br₂.", "Our list of phases has no other structure of this formula, so none was compared.", "A partly filled 5f shell has several states in r²SCAN, and a calculation can end in one that is up to 0.1 eV per atom above the lowest, with another gap and another ranking of the magnetic orders.", "The moments on plutonium are the spins alone, without the orbital moment, which opposes the spin and is usually as large or larger. The real moments on plutonium, and their order, may be quite different, or they may vanish. With five 5f electrons plutonium's real moment is about 1 μB at most, and with six it is zero, so a larger spin here doesn't mean a larger real moment.", "Plutonium has no stable isotope, so this crystal is radioactive.", "With spin–orbit coupling a gap in r²SCAN+rVV10 is usually too narrow, so it needn't be nearer the real one than the gap without.", "r²SCAN+rVV10 can choose the wrong magnetic order, or give one to a crystal that really has none."], "caution": "Some of these results are doubtful; see the notes after them.", "values": {"formation_energy_eV_per_atom": -1.392, "energy_above_hull_meV_per_atom": 39, "cohesive_energy_eV_per_atom": 3.29, "band_gap_eV": 1.06, "gap_is_direct": false, "least_direct_gap_eV": 1.07, "density_g_per_cm3": 4.74, "volume_Å3_per_atom": 34.23, "magnetic_order": "ferromagnetic", "kind_of_order_is_decided_in_this_method": false, "net_moment_μB_per_formula_unit": 5.0, "formation_energy_with_spin_orbit_eV_per_atom": -1.377, "band_gap_with_spin_orbit_eV": 0.92, "dimensions_of_bonding": 3, "is_polar": true, "nearest_neighbours_Å": {"Pu–Br": 2.85, "Na–Br": 2.87, "In–Br": 3.31}, "neighbours": {"Na": "6 Br (3 at 2.87 and 3 at 2.94 Å) [NaBr₆ octahedron, angles 85 to 101°]", "In1": "6 Br (3 at 3.31 and 3 at 3.33 Å)", "In2": "6 Br (3 at 3.32 and 3 at 3.34 Å)", "Pu": "6 Br (3 at 2.85 and 3 at 2.87 Å) [PuBr₆ octahedron, angles 86 to 97°]", "Br1": "1 Pu at 2.85 Å, 1 Na at 2.94 Å and 2 In at 3.32 and 3.33 Å", "Br2": "1 Pu at 2.87 Å, 1 Na at 2.87 Å and 2 In at 3.31 and 3.34 Å"}, "lowest_mixture_of_other_formulas": [{"formula": "InBr", "space_group": "Cmcm", "share_of_atoms": 0.4, "formation_energy_eV_per_atom": -0.741, "structure_is_from": "the Materials Project"}, {"formula": "PuBr3", "space_group": "C2/m", "share_of_atoms": 0.4, "formation_energy_eV_per_atom": -1.936, "structure_is_from": "the Materials Project"}, {"formula": "NaBr", "space_group": "Fm-3m", "share_of_atoms": 0.2, "formation_energy_eV_per_atom": -1.8, "structure_is_from": "the Materials Project"}], "energy_above_that_mixture_meV_per_atom": 39}, "structure": {"cell": {"a": 7.937, "c": 18.821}, "sites": [["Na", "3a", 0, 0, 0], ["In", "3a", 0, 0, 0.2212], ["In", "3a", 0, 0, 0.7282], ["Pu", "3a", 0, 0, 0.5048], ["Br", "9b", 0.0099, 0.4157, 0.7616], ["Br", "9b", 0.0228, 0.6084, 0.2649]], "relaxed_in": "r²SCAN+rVV10", "before_relaxation": {"source": "a calculated one from the Alexandria database", "space_group": "R3", "cell": {"a": 7.964, "c": 20.224}, "sites": [["Na", "3a", 0, 0, 0], ["In", "3a", 0, 0, 0.2094], ["In", "3a", 0, 0, 0.714], ["Pu", "3a", 0, 0, 0.5054], ["Br", "9b", 0.0018, 0.4117, 0.7621], ["Br", "9b", 0.0269, 0.6137, 0.262]]}}, "notes_on_the_results": {"notes": ["Through its 6 Br, Na shares a face with 1 In, edges with 3 In, and corners with 3 In and 6 Pu. Through its 6 Br, In1 shares a face with 1 Na, edges with 3 Pu, and corners with 3 Na and 6 In (In–Br–In 111 to 116°). Through its 6 Br, In2 shares a face with 1 Pu, edges with 3 Na, and corners with 6 In (In–Br–In 111 to 116°) and 3 Pu. Through its 6 Br, Pu shares a face with 1 In, edges with 3 In, and corners with 6 Na and 3 In.", "The magnetic order is undecided, since the lowest states are too close to rank with confidence.", "A distortion to a lower symmetry strains the crystal by up to 0.4% and shifts atoms by up to 0.02 Å, which is averaged out in the structure that is given. Before that averaging, Pu has 6 Br at 2.84 to 2.88 Å.", "The band gap is indirect, from Γ to the zone-boundary point k = (0.5, 0, 0.5). Both edges of the gap belong to the majority spin. The least direct gap within one spin lies at the zone-boundary point k = (0.5, 0, 0.5). r²SCAN puts the filled 5f levels of plutonium too high and the empty ones too low, so the real gap may be much wider than r²SCAN's, as it was by 1.5 to 2 eV in our tests of three dioxides. Here k is in the reciprocal axes of the conventional cell."]}, "run_times": {"relaxation_and_ground_state": ["The learned potential PET-OMat, first guess at the structure, which DFT may not use (10 atoms): 13 s on 4 vCPUs (Intel Xeon).", "r²SCAN+rVV10 single point, 2 runs (10 atoms, spin-polarised): 52 s (4×4×4 k-mesh, light settings) and 95 s (3×3×3 k-mesh) on 4 vCPUs (Intel Xeon).", "r²SCAN+rVV10 single point, 12 runs (spin-polarised): from 10 s to 13 min (both of those: 20 atoms, 32 k-points, light settings) on 16 vCPUs, summing to 36 min.", "r²SCAN+rVV10 relaxation, 5 runs (spin-polarised): from 50 s (10 atoms, 5×5×5 k-mesh, 2 steps) to 12 min (20 atoms, 18 k-points, 13 steps) on 16 vCPUs, summing to 34 min.", "r²SCAN+rVV10 relaxation, 3 runs (20 atoms, spin-polarised): from 21 min (18 k-points, 11 steps) to 35 min (75 k-points, 8 steps) on 32 vCPUs (Intel Xeon), summing to 80 min.", "r²SCAN+rVV10 relaxation, with its SCF unconverged, 3 runs (20 atoms, spin-polarised): from 2.4 min (18 k-points) to 19 min (75 k-points) on 16 vCPUs, summing to 27 min.", "r²SCAN+rVV10 single point with band energies, 3 runs (10 atoms, spin-polarised): from 2.8 min (3×3×3 k-mesh, bands at 18 k-points) to 11 min (5×5×5 k-mesh, bands at 155 k-points) on 16 vCPUs (Intel Xeon), summing to 23 min.", "r²SCAN+rVV10+SOC single point with band energies, 2 runs (10 atoms, 3×3×3 k-mesh): 6.2 min (bands at 18 k-points) and 12 min (with a search for the band edges over many further k-points) on 16 vCPUs (Intel Xeon).", "Together these used 80 vCPU-hours."]}}